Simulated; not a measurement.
{"formula": "Ba12MgAg6", "space_group": "Im-3", "property": "orbital make-up of the electronic states", "method": {"name": "r²SCAN, with Löwdin's projections of the states", "program": "our DFT code", "known_error": "In our tests on 61 crystals, our DFT code and VASP agreed within 0.05 eV on a centre and 1 point on a share nine times in ten, but another choice of orbitals often changes a share by 10 to 60% of itself, and typically moves a centre by 0.1 eV, or by 0.3 for an early metal's d and 0.7 for a metal's p."}, "notes": ["Our DFT code projects the states on free atoms' orbitals, made orthogonal by Löwdin's method, and our own script averages over energy, so counts and shares are approximate.", "The remaining notes are on the crystal's structure and ground state.", "r²SCAN can give a metal moments that are too large, or that the real one lacks, and can choose the wrong order."], "caution": "Some of these results are doubtful; see the notes after them.", "values": {"filled_shells": null, "shares_at_the_fermi_level_percent": null}, "structure": {"cell": {"a": 11.927}, "sites": [["Ba", "24g", 0, 0.1812, 0.3049], ["Mg", "2a", 0, 0, 0], ["Ag", "12e", 0.1194, 0, 0.5]], "relaxed_in": "r²SCAN", "starting_structure": "a calculated one from the Alexandria database"}, "ground_state": {"method": "r²SCAN", "program": "our DFT code", "energy_above_hull_meV_per_atom": 9, "magnetic_order": "ferromagnetic"}, "notes_on_the_results": {"notes": ["A run for this analysis departs from the ground state's: a moment differs by 0.70 μB. So one of the two isn't converged, or they are in different states. For that reason its figures, which follow, don't count as the crystal's values. Filled states per atom, of the shells that this analysis covers, with their centre, and in brackets their mean energies around the 10% and the 90% mark: Ba 5p, 6.0 electrons at −14.59 eV (−14.78 to −14.45); Ag 4d, 9.9 electrons at −5.04 eV (−5.50 to −4.66). Energies are from the Fermi level, and states are counted down to −12 eV, or −17 for Ba 5p. A shell may have gaps between its marks, and a little weight in a distant band can pull either one far out.", "A run for this analysis departs from the ground state's: a moment differs by 0.70 μB. So one of the two isn't converged, or they are in different states. For that reason its figures, which follow, don't count as the crystal's values. States at the Fermi level, per eV and per atom of each element: Ba 5d 1.245 and Ag 4d 0.024. So the states there are 79% Ba 5d, 1% Ag 4d and 21% in other orbitals. The d shell of Ba is wide enough to take in part of its neighbours' states, so its share can be too high. All the states, of both spins, per eV and atom: 1.000 at the Fermi level. Below it they average 0.988 over 0.3 eV and 0.632 over 1.5 eV, and above it 1.188 and 1.294. Within 1.5 eV of the Fermi level, and averaged over about 0.1 eV, that density is highest (1.67) at +0.95 eV. Unaveraged, it is under 0.002, as in a gap or a very light band, from about −1.83 to −1.43 eV."]}, "run_times": {"this_property": ["Our DFT code, r²SCAN single point with density of states, 6 runs (19 atoms, 8×8×8 k-mesh for the density of states, spin-polarised): from 1.8 min (5×5×5 k-mesh) to 9.4 min (7×7×7 k-mesh) on 16 vCPUs, summing to 31 min.", "Of these, the runs added for the analysis of the shells (methods run: r²SCAN) used 4.8 vCPU-hours.", "Of these, the runs added for the analysis of the Fermi level (methods run: r²SCAN) used 3.4 vCPU-hours.", "A calculation may also rest on runs that weren't added for it."]}}